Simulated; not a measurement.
{"material": "3 layers of H-MoTe₂, stacked as AbA BcB AbA", "series": ["3 layers of H-MoTe₂: the stacking changes", "H-MoTe₂ in alternating (ABA) stacking: the number of layers changes"], "method": "Plane-wave PAW DFT in VASP, with static nuclei and a dipole correction, for a free-standing stack. It's relaxed in r²SCAN+rVV10 at 380 eV and 12×12 k-points, and again in each of rev-vdW-DF2, optB86b-vdW and LDA, on that method's own lattice. The lattice is the lone layer's. HSE06-D3(BJ) gives single points on the r²SCAN+rVV10 structures, at 350 eV and 9×9 k-points. Levels are generalised Kohn–Sham ones, on the mesh and the lines of symmetry, or for HSE06 on its mesh and at the main method's edges and valleys. Spin–orbit coupling is left out unless it's named, and starts with spin were tried in r²SCAN+rVV10. Each layer's type of structure is assumed, and it may never have been made in that form. The stacking is chosen, and keeps its threefold symmetry. It needn't be the lowest. The FFT grids are set by hand, so that compared runs share them, and VASP warns wherever one is under its accurate size.", "definitions": "A stacking's letters are its planes' sites from the bottom, with capitals for the anions and a space between layers. Two layers are parallel if the sites run the same way from the first plane of each to its second. The binding energy is against the layers alone on the same lattice, per area of one interface, and a spacing is between the facing planes of atoms. The potential's step is the electrostatic potential in the vacuum above less that below, and so is positive where the dipole points up. An electron's vacuum level is that much higher below than above. The polarisation is the dipole per area, which is ε₀ times the step. The moved electrons are those that cross the middle of a gap as the layers are put together.", "known_errors": ["Against measurements, r²SCAN+rVV10's mean absolute error, as a share of their mean, is 16% for the steps of BN's and four dichalcogenides' parallel stacks of 2 to 6 layers (chiefly Wang et al., arXiv:2108.07659, and Cao et al., arXiv:2407.20303; 14 values, mostly too low; 18% in changes between like cases, with 13 of 16 the right way; mark met); 0.3% for hexagonal layers' lattice constants, against their bulk crystals' (11 values, mostly too high; 2.2% in changes between like cases, with 53 of 53 the right way; mark met); 1.6% for the distances between layers' middles, against their bulk crystals' (13 values, mostly too high; 3.4% in changes between like cases, with 67 of 67 the right way; mark met). The marks are our own, and were set beforehand.", "r²SCAN+rVV10's steps are 10% off measured ones in bilayers and 20% in thicker stacks, for BN and dichalcogenides. It puts MoS₂'s above those of WS₂, MoSe₂ and WSe₂, where the one study of all four puts it lowest.", "The LDA has no long-range dispersion. Its binding energies in an early sample of bilayers differ from r²SCAN+rVV10's by 34% (144 cases, mostly below, and 50% at worst).", "Band edges and gaps weren't checked against measurements. These methods' gaps, HSE06's included, are usually under a free layer's quasiparticle gap."], "layers": [{"layer": "H-MoTe₂", "structure": "trigonal prismatic (H)", "r²SCAN+rVV10": {"own_lattice_constant_A": 3.536, "strain_percent": 0.0, "size_of_its_own_step_V": 0.0}}], "each_layer_against_the_one_below": ["parallel", "parallel"], "lattice_constant_A": {"r²SCAN+rVV10": 3.536, "LDA": 3.465}, "spacings_from_the_bottom_A": {"r²SCAN+rVV10": [3.568, 3.568], "LDA": [3.332, 3.332]}, "potential's_step_mV": {"r²SCAN+rVV10": 0.0, "LDA": 0.0, "HSE06-D3(BJ)": 0.0}, "methods_agree_on_its_sign": "too small to tell", "polarisation_pC_per_m": {"r²SCAN+rVV10": 0.0, "LDA": 0.0, "HSE06-D3(BJ)": 0.0}, "rise_of_the_mean_potential_at_the_atoms_from_each_layer_to_the_next_mV": {"r²SCAN+rVV10": [-41.9, 41.9], "LDA": [-48.3, 48.3], "HSE06": [-40.3, 40.3]}, "electrons_moved_up_across_each_gap_1e12_per_cm2": {"r²SCAN+rVV10": [1.44, -1.44]}, "gap_eV": {"r²SCAN+rVV10": 1.087, "LDA": 0.851, "HSE06": 1.427}, "valence_and_conduction_edges_against_the_vacuum_above_eV": {"r²SCAN+rVV10": [-4.99, -3.903], "LDA": [-4.972, -4.122], "HSE06": [-5.146, -3.719]}, "their_places": {"r²SCAN+rVV10": ["Γ, with 19%, 62% and 19% on the layers from the bottom", "0.60 of the way from Γ to K, with 30%, 41% and 30% on the layers from the bottom"], "HSE06": ["Γ, with 20%, 61% and 20% on the layers from the bottom", "0.60 of the way from Γ to K, with 29%, 42% and 29% on the layers from the bottom"]}, "r²SCAN+rVV10_structure": {"cell_A": [[3.0624, -1.7681, 0.0], [3.0624, 1.7681, 0.0], [0.0, 0.0, 32.0]], "fractional_positions": {"Te": "0.0000 0.0000 0.2199; 0.0000 0.0000 0.3323; 0.3333 0.3333 0.4438; 0.3333 0.3333 0.5562; 0.0000 0.0000 0.6677; 0.0000 0.0000 0.7801", "Mo": "0.3333 0.3333 0.2760; 0.6667 0.6667 0.5000; 0.3333 0.3333 0.7240"}}, "run_times": ["r²SCAN+rVV10 relaxation in VASP, 3 runs (3 atoms): 48 to 120 s each on 8 vCPUs (AMD EPYC, Intel Xeon).", "r²SCAN+rVV10 relaxation in VASP (9 atoms): 759 s on 16 vCPUs (AMD EPYC).", "r²SCAN+rVV10 single point and bands in VASP (9 atoms): 289 s on 16 vCPUs (AMD EPYC).", "rev-vdW-DF2 relaxation in VASP, 3 runs (3 to 9 atoms): 64 to 292 s each on 8 vCPUs (AMD EPYC).", "rev-vdW-DF2 single point and bands in VASP (9 atoms): 99 s on 16 vCPUs (AMD EPYC).", "rev-vdW-DF2 single point and bands with spin–orbit coupling in VASP (9 atoms): 452 s on 32 vCPUs (AMD EPYC).", "optB86b-vdW relaxation in VASP, 3 runs (3 to 9 atoms): 65 to 326 s each on 8 vCPUs (AMD EPYC).", "optB86b-vdW single point and bands in VASP (9 atoms): 111 s on 16 vCPUs (AMD EPYC).", "LDA relaxation in VASP, 3 runs (3 to 9 atoms): 40 to 226 s each on 8 vCPUs (AMD EPYC).", "LDA single point and bands in VASP (9 atoms): 94 s on 16 vCPUs (AMD EPYC).", "r²SCAN+rVV10 single points with spin in VASP (9 atoms): 552 s on 16 vCPUs (AMD EPYC).", "r²SCAN+rVV10 single points of the layers, together and alone, in VASP (9 atoms): 306 s on 16 vCPUs (AMD EPYC).", "HSE06-D3(BJ) single point in VASP (9 atoms): 2,813 s on 32 vCPUs (AMD EPYC)."]}